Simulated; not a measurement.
{"formula": "Ba2EuNbO6", "space_group": "C2/c", "property": "electric field gradients and quadrupole couplings", "method": {"name": "r²SCAN", "program": "dft", "known_error": "In our tests on 74 crystals, none a known magnet or with a U, 83 quadrupole couplings lay typically 10% from the measured ones, but small ones can be far off, and in four salts with nearly degenerate d orbitals Fe's Mössbauer splittings were mostly 1.6 to 3 times too large."}, "notes": ["The gradients are for atoms at rest. Vzz is the tensor's principal value of largest size. A coupling is the size of eQVzz/h, for the isotope's tabulated quadrupole moment Q (Stone, IAEA, INDC(NDS)-0833, 2021). A site's number counts its element's sites in the structure's order.", "Spin–orbit coupling is left out, which can move the gradients at and beside Eu. In our tests it moved some heavy elements' by next to nothing, and Bi's in Bi₂Se₃ by over half.", "The gradients are those of the magnetic state, whose order, uneven filling of the orbitals or slight distortion can give a site a gradient or an asymmetry that the structure's symmetry forbids. Where it makes a site's atoms differ, the largest is given. An NQR line leaves out the hyperfine field of that order, which would split it.", "The remaining notes are on the crystal's structure and ground state.", "The crystal's structure is within 0.1 Å of space group C2/m.", "r²SCAN puts Eu's filled 4f levels too high, which narrows the gap of a compound of divalent Eu or closes it, and its volume can be 5% too small. It also binds trivalent Eu too weakly, by about 0.6 eV for each Eu atom beyond its usual error, in our test against measurement.", "Beside the open 4f shell of trivalent Ce, Eu or Yb, the gap in r²SCAN usually opens at the 4f levels, and was 4 to 8 times too narrow in our tests on five oxides.", "r²SCAN can choose the wrong magnetic order, or give one to a crystal that really has none."], "caution": "Some of these results are doubtful; see the notes after them.", "structure": {"cell": {"a": 10.459, "b": 6, "c": 10.416, "beta": 108.93}, "sites": [["Ba", "8f", 0.1231, 0.2493, 0.6243], ["Eu", "4c", 0.25, 0.25, 0], ["Nb", "4e", 0, 0.249, 0.25], ["O", "8f", 0.1007, 0.0141, 0.3802], ["O", "8f", 0.1019, 0.484, 0.3788], ["O", "8f", 0.1428, 0.2468, 0.1606]], "relaxed_in": "r²SCAN", "starting_structure": "a calculated one from the Materials Project"}, "values": {"sites": {"Ba": {"Vzz_1e21_V_per_m2": -3.89, "asymmetry": 0.68, "isotope": "137Ba", "quadrupole_coupling_size_MHz": 22.2, "highest_NQR_line_MHz": 11.9}, "Eu": {"Vzz_1e21_V_per_m2": null}, "Nb": {"Vzz_1e21_V_per_m2": 0.37, "asymmetry": 0.79, "Vzz_axis": "along b", "isotope": "93Nb", "quadrupole_coupling_size_MHz": 2.86, "highest_NQR_line_MHz": 0.452}, "O1": {"Vzz_1e21_V_per_m2": -0.74, "asymmetry": 0.43, "isotope": "17O", "quadrupole_coupling_size_MHz": 0.456, "highest_NQR_line_MHz": 0.132}, "O2": {"Vzz_1e21_V_per_m2": -0.89, "asymmetry": 0.46, "isotope": "17O", "quadrupole_coupling_size_MHz": 0.554, "highest_NQR_line_MHz": 0.16}, "O3": {"Vzz_1e21_V_per_m2": 0.96, "asymmetry": 0.55, "isotope": "17O", "quadrupole_coupling_size_MHz": 0.595, "highest_NQR_line_MHz": 0.17}}}, "ground_state": {"method": "r²SCAN", "program": "dft", "energy_above_hull_meV_per_atom": 0, "magnetic_order": "ferromagnetic", "kind_of_order_is_decided_in_this_method": false}, "notes_on_the_results": {"notes": ["In 10²¹ V/m², Vzz comes out as +2.96 (asymmetry 0.85) at Eu. That isn't given as a value, since the f shell isn't half full, and this calculation can't be relied on for which of its orbitals are filled.", "By Löwdin's projections, Nb's d orbitals hold 3.04 electrons, and dxy + dx²−y² − (dxz + dyz)/2 − dz² is 0.00, with z along the axis of Vzz. These counts move charge from anions to cations, so they compare only between sites with like neighbours, and to about 0.03 electron. A positive imbalance makes Vzz more positive, but uneven p orbitals, which aren't counted, often outweigh it.", "Where the asymmetry is near 1, Vzz's sign and axis say little.", "The remaining notes are on the crystal's structure and ground state.", "The crystal's relaxation began in space group I4/m with 10 atoms in the primitive cell, and didn't keep that symmetry.", "Its Eu has a moment of about 6 μB, which marks it as trivalent, or nearly so. The real trivalent ion has no moment in its ground state, since its orbital moment, which is left out here, cancels its spin. r²SCAN also puts its one empty majority-spin 4f level at or just above the Fermi level, which closes any real gap or makes it far too narrow."]}, "run_times": {"this_property": ["r²SCAN single point with electric field gradients (20 atoms, 108 k-points, spin-polarised): 65 s on 16 vCPUs (AMD EPYC).", "r²SCAN single point (20 atoms, 108 k-points, spin-polarised): 95 s on 16 vCPUs (AMD EPYC).", "Together these used 43 vCPU-minutes."]}}